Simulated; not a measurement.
{"material": "AuIn₂ on 6H-SiC(0001)", "family": "contacts to silicon carbide", "design": {"semiconductor": "6H-SiC", "face": "(0001)", "contact": "AuIn2"}, "name": "AuIn₂ on 6H-SiC(0001)", "semiconductor": "6H-SiC", "semiconductor_face": "(0001)", "contact": "AuIn2", "contact_structure": "relaxed from COD 9009001", "contact_space_group": "Fm-3m", "spin": "none, so any magnetic order is left out", "terminating_element": null, "segregated_element": null, "method": "Periodic cells of alternating semiconductor and contact, each with two interfaces and its own orientation of the contact, which takes the strain. The learned potential PET-MAD chose each cell's endings and arrangement. Our DFT code then relaxed all but the semiconductor's middle in r²SCAN (PAW, 480 eV). A barrier joins r²SCAN's Fermi level to the bulk's HSE06 band edges through the electrostatic potential in that middle, with spin–orbit coupling in the valence edge. It is the named face's, and the interface energy is the mean of that face's and the opposite one's. The interface energy is against the bulk semiconductor and the strained contact, whose strain energy is the learned potential's, at the chemical potentials given, which are in the middle of any range that is left free, and against the pure element for any added atoms. That with no reservoir has each cell at the potentials that favour it least, of those that the two crystals allow. A relaxation has settled once its forces are under 0.12 eV/Å and the next step promises under 0.03 eV, or once they are under 0.35 eV/Å and two steps have gained under 0.03 eV.", "check_against_measurements": {"summary": "This method failed its comparison with measurements on such contacts. Against 8 published barriers of cleanly laid or reacted contacts on bare 6H-SiC, it was 0.39 eV off (root mean square), and 0.18 eV too high on average. Seven more, on oxygen-covered 3C-SiC, were 0.71 eV too low. Over all 15, the difference between two contacts was 0.51 eV off, which is worse than the 0.41 eV of predicting none, and had the right sign in only 12 of 23 pairs that differ by 0.2 eV or more. Most compounds, and interface energies, are unchecked. The calculated gaps are 0.11 to 0.14 eV under the measured ones in Hara's thesis (Kyoto University). So these values are this method's, and aren't known to be a real contact's.", "properties": {}}, "notes": ["on this polar face the barrier is rough, as the potential's slope in the semiconductor's middle is followed in a straight line to the face", "every interface is clean and at 0 K; the search lets the outer 3 to 4 Å of each crystal mix, which for a reactive metal can take up most or all of the contact, as that may be only 11 Å thick", "the search is short and can miss the lowest arrangement, and the barriers have no image lowering or band bending", "the k-mesh is shifted to leave out the zone's centre, so states at a band's very edge aren't sampled; a negative barrier means that the Fermi level lies in the band, and its size is rough", "VASP supplied the band edges' small steps from the k-mesh to the true extrema, and the spin–orbit shift", "the search could add or remove outer atoms, so the element that meets the contact needn't be the one that usually ends this face"], "electron_barrier_eV": 1.15, "hole_barrier_eV": 1.76, "hse06_band_gap_eV": 2.91, "interface_energy_J_per_m2": 2.04, "interface_energy_with_no_reservoir_J_per_m2": 2.41, "values_are": "means over the cells", "cells_without_a_result": 0, "barrier_standard_error_eV": 0.19, "barrier_standard_error_is": "from the 0.27 eV by which such a contact's cells usually scatter", "chemical_potentials_against_the_elements_eV": {"Si": -0.36, "C": -0.36, "Au": -0.47, "In": -0.23}, "cells": [{"contact_face": "(111)", "contact_strains_percent": [-0.7, -0.7], "area_angstrom2": 73.8, "formula": "C72Au16In28Si78", "electron_barrier_eV": 1.18, "hole_barrier_eV": 1.73, "interface_energy_J_per_m2": 2.03, "rough_electron_barrier_at_the_opposite_face_eV": 1.6, "k_mesh": [4, 4, 1], "largest_force_eV_per_angstrom": 0.099, "relaxation_settled": true, "thickest_mixed_layer_angstrom": 0.0, "contact_atoms": 44, "contact_atoms_over_3.6_angstrom_from_the_semiconductors": 26, "structure_from_the_learned_potential": {"lattice_angstrom": [[9.23, 0.0, 0.0], [-4.615, 7.993, 0.0], [0.044, 1.493, 35.631]], "species": ["In", "In", "In", "In", "Au", "Au", "In", "Au", "In", "In", "Au", "Si", "Si", "Si", "Si", "Si", "Si", "C", "C", "C", "C", "C", "C", "C", "C", "C", "Si", "Si", "Si", "Si", "Si", "Si", "Si", "Si", "Si", "C", "C", "C", "C", "C", "C", "C", "C", "C", "Si", "Si", "Si", "Si", "Si", "Si", "Si", "Si", "Si", "C", "C", "C", "C", "C", "C", "C", "C", "C", "Si", "Si", "Si", "Si", "Si", "Si", "Si", "Si", "Si", "C", "C", "C", "C", "C", "C", "C", "C", "C", "Si", "Si", "Si", "Si", "Si", "Si", "Si", "Si", "Si", "C", "C", "C", "C", "C", "C", "C", "C", "C", "Si", "Si", "Si", "Si", "Si", "Si", "Si", "Si", "Si", "C", "C", "C", "C", "C", "C", "C", "C", "C", "Si", "Si", "Si", "Si", "Si", "Si", "Si", "Si", "Si", "C", "C", "C", "C", "C", "C", "C", "C", "C", "Si", "Si", "Si", "Si", "Si", "Si", "Si", "Si", "Si", "C", "C", "C", "C", "C", "C", "C", "C", "C", "Si", "Si", "Si", "Si", "Si", "Si", "Si", "Si", "Si", "Au", "Au", "Au", "Au", "In", "In", "In", "In", "In", "In", "In", "In", "In", "Au", "Au", "Au", "Au", "In", "In", "In", "In", "In", "In", "In", "In", "Au", "Au", "Au", "Au", "In", "In", "In", "In"], "cartesian_positions_angstrom": [[8.078, 1.675, -12.751], [-3.235, 5.608, -12.767], [4.043, 1.368, -12.717], [1.59, 5.72, -12.705], [3.88, 7.064, -11.764], [-0.862, 6.655, -11.71], [1.62, 2.75, -11.561], [5.892, 3.163, -11.454], [-1.183, 4.384, -10.112], [-3.093, 7.506, -10.112], [-0.425, 1.632, -10.093], [4.262, 4.039, -9.746], [1.929, 4.743, -9.746], [2.601, 7.086, -9.721], [0.127, 7.547, -9.707], [6.194, 1.503, -9.671], [3.45, 1.724, -9.627], [4.624, 4.408, -7.895], [1.564, 4.447, -7.895], [-1.514, 4.449, -7.872], [-3.089, 7.109, -7.87], [3.046, 7.1, -7.86], [-0.01, 7.134, -7.855], [-0.029, 1.767, -7.881], [6.156, 1.777, -7.814], [3.081, 1.758, -7.798], [-3.06, 5.33, -7.322], [1.512, 2.654, -7.302], [9.221, 0.006, -7.277], [0.005, 5.334, -7.274], [-1.518, 2.683, -7.248], [3.096, 5.323, -7.231], [-1.572, 7.975, -7.212], [4.619, 2.658, -7.192], [6.148, 0.001, -7.174], [-0.009, -0.003, -5.359], [7.69, 2.671, -5.344], [6.15, 5.325, -5.38], [-1.545, 7.986, -5.327], [1.531, 2.667, -5.372], [0.008, 5.335, -5.364], [1.536, 7.994, -5.31], [4.617, 2.664, -5.317], [3.085, 5.326, -5.342], [3.083, 7.104, -4.714], [6.162, 1.784, -4.707], [4.626, 4.445, -4.718], [-3.089, 7.096, -4.729], [-0.003, 1.775, -4.731], [-1.54, 4.446, -4.735], [-0.005, 7.101, -4.71], [3.066, 1.777, -4.721], [1.538, 4.437, -4.728], [3.077, 7.105, -2.831], [6.153, 1.776, -2.831], [4.615, 4.441, -2.831], [-3.077, 7.105, -2.831], [0.0, 1.776, -2.831], [-1.538, 4.441, -2.831], [0.0, 7.105, -2.831], [3.077, 1.776, -2.831], [1.538, 4.441, -2.831], [1.538, 6.217, -2.204], [4.615, 0.888, -2.204], [3.077, 3.553, -2.204], [4.615, 6.217, -2.204], [7.692, 0.888, -2.204], [6.153, 3.553, -2.204], [-1.538, 6.217, -2.204], [1.538, 0.888, -2.204], [0.0, 3.553, -2.204], [1.538, 6.217, -0.317], [4.615, 0.888, -0.317], [3.077, 3.553, -0.317], [4.615, 6.217, -0.317], [7.692, 0.888, -0.317], [6.153, 3.553, -0.317], [-1.538, 6.217, -0.317], [1.538, 0.888, -0.317], [0.0, 3.553, -0.317], [0.0, 0.0, 0.314], [7.692, 2.664, 0.314], [6.153, 5.329, 0.314], [-1.538, 7.993, 0.314], [1.538, 2.664, 0.314], [0.0, 5.329, 0.314], [1.538, 7.993, 0.314], [4.615, 2.664, 0.314], [3.077, 5.329, 0.314], [0.0, 0.0, 2.206], [7.692, 2.664, 2.206], [6.153, 5.329, 2.206], [-1.538, 7.993, 2.206], [1.538, 2.664, 2.206], [0.0, 5.329, 2.206], [1.538, 7.993, 2.206], [4.615, 2.664, 2.206], [3.077, 5.329, 2.206], [1.538, 6.217, 2.831], [4.615, 0.888, 2.831], [3.077, 3.553, 2.831], [4.615, 6.217, 2.831], [7.692, 0.888, 2.831], [6.153, 3.553, 2.831], [-1.538, 6.217, 2.831], [1.538, 0.888, 2.831], [0.0, 3.553, 2.831], [1.538, 6.218, 4.72], [4.616, 0.889, 4.722], [3.078, 3.554, 4.722], [4.615, 6.218, 4.723], [7.691, 0.889, 4.721], [6.153, 3.552, 4.723], [-1.538, 6.218, 4.723], [1.538, 0.888, 4.724], [-0.001, 3.554, 4.723], [3.075, 7.106, 5.346], [6.154, 1.776, 5.347], [4.616, 4.442, 5.349], [-3.077, 7.104, 5.347], [-0.002, 1.777, 5.345], [-1.54, 4.442, 5.35], [0.001, 7.106, 5.345], [3.078, 1.777, 5.345], [1.539, 4.442, 5.345], [1.538, 4.446, 7.234], [-0.004, 1.779, 7.237], [3.08, 1.779, 7.238], [3.076, 7.106, 7.24], [6.152, 1.778, 7.241], [0.001, 7.107, 7.24], [-3.078, 7.103, 7.242], [4.618, 4.444, 7.244], [-1.542, 4.443, 7.245], [1.538, 2.67, 7.853], [1.538, 7.997, 7.866], [-1.54, 7.994, 7.86], [-4.614, 7.994, 7.86], [3.077, 5.328, 7.867], [-0.001, 5.329, 7.868], [4.619, 2.669, 7.87], [7.687, 2.668, 7.87], [6.153, 5.33, 7.886], [1.537, 2.67, 9.736], [1.536, 7.998, 9.771], [3.078, 5.327, 9.76], [-1.544, 7.993, 9.758], [-0.003, 5.327, 9.76], [-4.613, 7.993, 9.758], [4.623, 2.669, 9.773], [7.681, 2.669, 9.773], [6.152, 5.331, 9.802], [3.073, 1.779, 10.366], [-0.0, 1.779, 10.366], [3.077, 7.109, 10.384], [-0.004, 7.109, 10.385], [6.152, 1.77, 10.422], [1.538, 4.441, 10.412], [-3.077, 7.119, 10.417], [-1.528, 4.44, 10.445], [4.605, 4.441, 10.446], [-3.082, 7.126, 12.819], [1.54, 4.412, 12.851], [-1.582, 4.444, 12.91], [4.659, 4.45, 12.911], [3.061, 1.991, 12.971], [0.033, 1.984, 12.97], [3.153, 6.801, 13.028], [-0.08, 6.799, 13.034], [6.158, 1.908, 13.233], [6.161, 4.423, 15.294], [8.507, 0.548, 15.361], [3.794, 0.557, 15.365], [1.525, 4.309, 15.493], [3.848, 5.791, 15.952], [6.157, 1.784, 16.281], [-0.776, 5.814, 15.987], [1.525, 1.737, 16.575], [-0.82, 3.184, 17.25], [-3.091, 7.03, 17.135], [3.883, 3.166, 17.224], [1.543, 7.099, 17.076], [3.822, 5.8, 18.998], [6.156, 1.829, 19.152], [-0.759, 5.847, 19.015], [1.523, 1.826, 19.338], [1.561, 7.146, 19.959], [3.854, 3.154, 20.072], [-3.1, 7.097, 19.982], [-0.796, 3.249, 20.108], [6.065, 4.534, 21.126], [8.455, 0.5, 21.029], [1.561, 4.527, 21.076], [3.84, 0.371, 21.063]]}, "structure_relaxed_in_r2scan": {"lattice_angstrom": [[9.23, 0.0, 0.0], [-4.615, 7.993, 0.0], [0.024, 1.387, 35.645]], "species": ["In", "In", "In", "In", "Au", "Au", "In", "Au", "In", "In", "Au", "Si", "Si", "Si", "Si", "Si", "Si", "C", "C", "C", "C", "C", "C", "C", "C", "C", "Si", "Si", "Si", "Si", "Si", "Si", "Si", "Si", "Si", "C", "C", "C", "C", "C", "C", "C", "C", "C", "Si", "Si", "Si", "Si", "Si", "Si", "Si", "Si", "Si", "C", "C", "C", "C", "C", "C", "C", "C", "C", "Si", "Si", "Si", "Si", "Si", "Si", "Si", "Si", "Si", "C", "C", "C", "C", "C", "C", "C", "C", "C", "Si", "Si", "Si", "Si", "Si", "Si", "Si", "Si", "Si", "C", "C", "C", "C", "C", "C", "C", "C", "C", "Si", "Si", "Si", "Si", "Si", "Si", "Si", "Si", "Si", "C", "C", "C", "C", "C", "C", "C", "C", "C", "Si", "Si", "Si", "Si", "Si", "Si", "Si", "Si", "Si", "C", "C", "C", "C", "C", "C", "C", "C", "C", "Si", "Si", "Si", "Si", "Si", "Si", "Si", "Si", "Si", "C", "C", "C", "C", "C", "C", "C", "C", "C", "Si", "Si", "Si", "Si", "Si", "Si", "Si", "Si", "Si", "Au", "Au", "Au", "Au", "In", "In", "In", "In", "In", "In", "In", "In", "In", "Au", "Au", "Au", "Au", "In", "In", "In", "In", "In", "In", "In", "In", "Au", "Au", "Au", "Au", "In", "In", "In", "In"], "cartesian_positions_angstrom": [[8.094, 1.777, -12.789], [-3.2, 5.675, -12.774], [4.024, 1.443, -12.744], [1.594, 5.816, -12.789], [3.901, 7.14, -11.777], [-0.848, 6.689, -11.709], [1.556, 2.802, -11.554], [5.913, 3.202, -11.498], [-1.198, 4.425, -10.113], [-3.081, 7.478, -10.109], [-0.509, 1.606, -10.082], [4.296, 4.076, -9.731], [1.934, 4.699, -9.721], [2.686, 7.019, -9.699], [0.268, 7.408, -9.709], [6.031, 1.534, -9.669], [3.432, 1.771, -9.632], [4.619, 4.405, -7.876], [1.567, 4.439, -7.874], [-1.517, 4.444, -7.877], [-3.085, 7.107, -7.878], [3.058, 7.09, -7.845], [0.001, 7.122, -7.859], [-0.037, 1.764, -7.892], [6.141, 1.772, -7.814], [3.079, 1.75, -7.802], [-3.061, 5.326, -7.316], [1.509, 2.644, -7.294], [9.228, 0.002, -7.278], [0.002, 5.322, -7.264], [-1.529, 2.678, -7.262], [3.095, 5.314, -7.206], [-1.565, 7.967, -7.219], [4.611, 2.657, -7.176], [6.154, -0.003, -7.171], [-0.004, -0.005, -5.358], [7.688, 2.665, -5.349], [6.152, 5.324, -5.378], [-1.54, 7.98, -5.332], [1.528, 2.659, -5.37], [0.009, 5.329, -5.357], [1.536, 7.99, -5.308], [4.613, 2.659, -5.309], [3.084, 5.322, -5.328], [3.084, 7.102, -4.713], [6.16, 1.78, -4.707], [4.627, 4.442, -4.714], [-3.084, 7.094, -4.728], [-0.006, 1.772, -4.731], [-1.54, 4.442, -4.735], [-0.005, 7.095, -4.71], [3.064, 1.769, -4.72], [1.537, 4.432, -4.725], [3.077, 7.105, -2.831], [6.153, 1.776, -2.831], [4.615, 4.441, -2.831], [-3.077, 7.105, -2.831], [0.0, 1.776, -2.831], [-1.538, 4.441, -2.831], [0.0, 7.105, -2.831], [3.077, 1.776, -2.831], [1.538, 4.441, -2.831], [1.538, 6.217, -2.204], [4.615, 0.888, -2.204], [3.077, 3.553, -2.204], [4.615, 6.217, -2.204], [7.692, 0.888, -2.204], [6.153, 3.553, -2.204], [-1.538, 6.217, -2.204], [1.538, 0.888, -2.204], [0.0, 3.553, -2.204], [1.538, 6.217, -0.317], [4.615, 0.888, -0.317], [3.077, 3.553, -0.317], [4.615, 6.217, -0.317], [7.692, 0.888, -0.317], [6.153, 3.553, -0.317], [-1.538, 6.217, -0.317], [1.538, 0.888, -0.317], [0.0, 3.553, -0.317], [0.0, 0.0, 0.314], [7.692, 2.664, 0.314], [6.153, 5.329, 0.314], [-1.538, 7.993, 0.314], [1.538, 2.664, 0.314], [0.0, 5.329, 0.314], [1.538, 7.993, 0.314], [4.615, 2.664, 0.314], [3.077, 5.329, 0.314], [0.0, 0.0, 2.206], [7.692, 2.664, 2.206], [6.153, 5.329, 2.206], [-1.538, 7.993, 2.206], [1.538, 2.664, 2.206], [0.0, 5.329, 2.206], [1.538, 7.993, 2.206], [4.615, 2.664, 2.206], [3.077, 5.329, 2.206], [1.538, 6.217, 2.831], [4.615, 0.888, 2.831], [3.077, 3.553, 2.831], [4.615, 6.217, 2.831], [7.692, 0.888, 2.831], [6.153, 3.553, 2.831], [-1.538, 6.217, 2.831], [1.538, 0.888, 2.831], [0.0, 3.553, 2.831], [1.537, 6.216, 4.72], [4.615, 0.886, 4.72], [3.076, 3.551, 4.722], [4.614, 6.216, 4.722], [7.69, 0.887, 4.72], [6.153, 3.552, 4.722], [-1.539, 6.216, 4.722], [1.538, 0.888, 4.723], [-0.001, 3.551, 4.721], [3.074, 7.104, 5.346], [6.152, 1.775, 5.344], [4.615, 4.44, 5.349], [-3.078, 7.103, 5.346], [-0.003, 1.775, 5.344], [-1.54, 4.44, 5.348], [-0.0, 7.105, 5.346], [3.079, 1.775, 5.346], [1.537, 4.441, 5.344], [1.536, 4.44, 7.232], [-0.005, 1.775, 7.235], [3.079, 1.774, 7.238], [3.073, 7.102, 7.238], [6.152, 1.772, 7.238], [-0.001, 7.103, 7.239], [-3.078, 7.099, 7.239], [4.616, 4.44, 7.244], [-1.543, 4.44, 7.242], [1.536, 2.664, 7.856], [1.536, 7.992, 7.867], [-1.542, 7.99, 7.86], [-4.618, 7.99, 7.857], [3.073, 5.324, 7.871], [-0.002, 5.324, 7.87], [4.619, 2.665, 7.871], [7.684, 2.664, 7.867], [6.152, 5.326, 7.883], [1.533, 2.662, 9.748], [1.532, 7.987, 9.782], [3.072, 5.32, 9.762], [-1.55, 7.987, 9.765], [-0.005, 5.32, 9.764], [-4.619, 7.987, 9.759], [4.619, 2.666, 9.779], [7.678, 2.664, 9.777], [6.151, 5.326, 9.803], [3.07, 1.774, 10.362], [-0.006, 1.772, 10.351], [3.075, 7.092, 10.387], [-0.011, 7.096, 10.383], [6.147, 1.762, 10.412], [1.535, 4.438, 10.415], [-3.087, 7.109, 10.393], [-1.529, 4.435, 10.427], [4.598, 4.44, 10.436], [-3.135, 7.186, 12.801], [1.523, 4.399, 12.841], [-1.621, 4.39, 12.868], [4.713, 4.446, 12.871], [3.091, 1.992, 12.966], [0.07, 1.941, 12.968], [3.154, 6.76, 13.022], [-0.147, 6.766, 13.016], [6.172, 1.83, 13.182], [6.187, 4.446, 15.304], [8.466, 0.531, 15.362], [3.834, 0.518, 15.37], [1.523, 4.376, 15.483], [3.861, 5.794, 16.04], [6.152, 1.798, 16.313], [-0.737, 5.802, 16.182], [1.55, 1.746, 16.458], [-0.788, 3.152, 17.24], [-3.072, 7.046, 17.147], [3.884, 3.166, 17.21], [1.575, 7.099, 17.143], [3.816, 5.857, 19.015], [6.117, 1.89, 19.177], [-0.772, 5.891, 19.077], [1.522, 1.87, 19.298], [1.572, 7.215, 19.972], [3.83, 3.217, 20.065], [-3.102, 7.166, 19.986], [-0.794, 3.286, 20.084], [6.078, 4.559, 21.103], [8.484, 0.538, 21.06], [1.578, 4.541, 21.105], [3.848, 0.39, 21.083]]}}, {"contact_face": "(111)", "contact_strains_percent": [1.1, 1.1], "area_angstrom2": 57.4, "formula": "C56Au13In18Si59", "electron_barrier_eV": 1.12, "hole_barrier_eV": 1.79, "interface_energy_J_per_m2": 2.05, "rough_electron_barrier_at_the_opposite_face_eV": 2.0, "k_mesh": [4, 4, 1], "largest_force_eV_per_angstrom": 0.101, "relaxation_settled": true, "thickest_mixed_layer_angstrom": 0.0, "contact_atoms": 31, "contact_atoms_over_3.6_angstrom_from_the_semiconductors": 18, "structure_from_the_learned_potential": {"lattice_angstrom": [[-1.538, 7.993, 0.0], [-6.153, -5.329, 0.0], [1.843, 4.242, 33.665]], "species": ["In", "In", "In", "Au", "Au", "In", "In", "In", "Au", "Si", "Si", "Si", "C", "C", "C", "C", "C", "C", "C", "Si", "Si", "Si", "Si", "Si", "Si", "Si", "C", "C", "C", "C", "C", "C", "C", "Si", "Si", "Si", "Si", "Si", "Si", "Si", "C", "C", "C", "C", "C", "C", "C", "Si", "Si", "Si", "Si", "Si", "Si", "Si", "C", "C", "C", "C", "C", "C", "C", "Si", "Si", "Si", "Si", "Si", "Si", "Si", "C", "C", "C", "C", "C", "C", "C", "Si", "Si", "Si", "Si", "Si", "Si", "Si", "C", "C", "C", "C", "C", "C", "C", "Si", "Si", "Si", "Si", "Si", "Si", "Si", "C", "C", "C", "C", "C", "C", "C", "Si", "Si", "Si", "Si", "Si", "Si", "Si", "C", "C", "C", "C", "C", "C", "C", "Si", "Si", "Si", "Si", "Si", "Si", "Si", "Au", "Au", "Au", "Au", "In", "In", "In", "In", "In", "In", "Au", "Au", "Au", "In", "In", "In", "In", "In", "In", "Au", "Au", "Au"], "cartesian_positions_angstrom": [[-3.79, -1.374, -13.106], [-2.008, 3.107, -12.753], [-6.592, 2.087, -12.691], [-2.238, 0.73, -11.228], [-3.694, 5.63, -11.212], [-4.596, -0.732, -10.15], [-1.404, 4.515, -10.109], [-5.964, -3.556, -10.108], [-6.194, 1.825, -9.971], [-1.022, -0.835, -9.74], [-4.726, 4.067, -9.728], [-3.594, 1.985, -9.702], [-1.502, -0.875, -7.909], [-3.12, 1.784, -7.882], [-4.632, 4.421, -7.865], [-4.597, -0.896, -7.86], [-1.536, 4.433, -7.847], [-6.164, -3.548, -7.82], [-6.156, 1.772, -7.756], [-3.078, -0.01, -7.292], [-1.542, 2.667, -7.281], [-3.064, 5.319, -7.283], [-4.634, -2.654, -7.258], [-6.145, -0.016, -7.252], [-6.136, -5.304, -7.212], [-4.639, 2.657, -7.176], [-4.612, -2.665, -5.344], [-6.15, -0.008, -5.338], [-3.066, 0.002, -5.371], [-4.612, 2.666, -5.305], [-0.004, 0.001, -5.322], [-1.55, 2.662, -5.357], [-3.084, 5.335, -5.367], [-6.158, -3.547, -4.727], [-1.541, 4.438, -4.736], [-4.61, -0.888, -4.732], [-6.158, 1.767, -4.714], [-1.54, -0.888, -4.726], [-3.069, 1.772, -4.722], [-4.616, 4.448, -4.719], [-6.153, -3.553, -2.831], [-1.538, 4.441, -2.831], [-4.615, -0.888, -2.831], [-6.153, 1.776, -2.831], [-1.538, -0.888, -2.831], [-3.077, 1.776, -2.831], [-4.615, 4.441, -2.831], [-1.538, 0.888, -2.204], [-3.077, 3.553, -2.204], [-6.153, -1.776, -2.204], [-1.538, 6.217, -2.204], [-3.077, -1.776, -2.204], [-4.615, 0.888, -2.204], [-6.153, 3.553, -2.204], [-1.538, 0.888, -0.317], [-3.077, 3.553, -0.317], [-6.153, -1.776, -0.317], [-1.538, 6.217, -0.317], [-3.077, -1.776, -0.317], [-4.615, 0.888, -0.317], [-6.153, 3.553, -0.317], [-4.615, -2.664, 0.314], [-6.153, 0.0, 0.314], [-3.077, 0.0, 0.314], [-4.615, 2.664, 0.314], [0.0, 0.0, 0.314], [-1.538, 2.664, 0.314], [-3.077, 5.329, 0.314], [-4.615, -2.664, 2.206], [-6.153, 0.0, 2.206], [-3.077, 0.0, 2.206], [-4.615, 2.664, 2.206], [0.0, 0.0, 2.206], [-1.538, 2.664, 2.206], [-3.077, 5.329, 2.206], [-1.538, 0.888, 2.831], [-3.077, 3.553, 2.831], [-6.153, -1.776, 2.831], [-1.538, 6.217, 2.831], [-3.077, -1.776, 2.831], [-4.615, 0.888, 2.831], [-6.153, 3.553, 2.831], [-1.538, 0.888, 4.723], [-3.077, 3.553, 4.722], [-6.154, -1.775, 4.724], [-1.539, 6.218, 4.722], [-3.077, -1.775, 4.722], [-4.615, 0.89, 4.722], [-6.152, 3.556, 4.723], [-6.154, -3.552, 5.347], [-1.54, 4.442, 5.348], [-4.615, -0.886, 5.346], [-6.154, 1.778, 5.346], [-1.539, -0.89, 5.348], [-3.076, 1.776, 5.347], [-4.613, 4.443, 5.347], [-6.154, 1.779, 7.236], [-1.54, 4.444, 7.241], [-1.54, -0.89, 7.242], [-4.615, -0.884, 7.239], [-6.155, -3.55, 7.242], [-4.61, 4.443, 7.242], [-3.076, 1.776, 7.24], [-4.612, -2.662, 7.857], [-6.157, 0.003, 7.866], [-7.695, 2.662, 7.865], [-4.614, 2.664, 7.863], [-1.542, 2.671, 7.869], [-3.073, 5.331, 7.881], [-3.074, 0.0, 7.87], [-6.159, 0.005, 9.756], [-7.7, 2.658, 9.76], [-4.611, -2.664, 9.755], [-3.071, 5.333, 9.793], [-4.614, 2.665, 9.754], [-1.547, 2.677, 9.772], [-3.074, -0.001, 9.77], [-4.623, -0.89, 10.378], [-6.153, -3.547, 10.353], [-4.618, 4.439, 10.392], [-3.083, 1.776, 10.412], [-6.151, 1.783, 10.411], [-1.528, 4.451, 10.452], [-1.54, -0.886, 10.449], [-6.181, 1.877, 12.839], [-3.012, 1.789, 12.859], [-1.386, 4.437, 12.907], [-1.691, -0.981, 12.908], [-4.679, -0.516, 12.992], [-6.335, -3.863, 12.944], [-4.36, 4.231, 13.062], [-3.178, -1.698, 15.28], [-1.816, 2.695, 15.246], [-6.493, 2.031, 15.463], [-5.89, -0.77, 15.654], [-1.326, 0.103, 16.37], [-4.326, 3.686, 16.239], [-2.184, 5.378, 17.006], [-3.92, 0.967, 16.934], [-5.408, -3.317, 17.012], [-5.791, -0.756, 18.872], [-1.263, 0.127, 19.201], [-4.361, 3.783, 19.06], [-2.1, 5.525, 19.843], [-3.88, 0.996, 19.802], [-5.344, -3.34, 19.822]]}, "structure_relaxed_in_r2scan": {"lattice_angstrom": [[-1.538, 7.993, 0.0], [-6.153, -5.329, 0.0], [1.916, 4.284, 33.696]], "species": ["In", "In", "In", "Au", "Au", "In", "In", "In", "Au", "Si", "Si", "Si", "C", "C", "C", "C", "C", "C", "C", "Si", "Si", "Si", "Si", "Si", "Si", "Si", "C", "C", "C", "C", "C", "C", "C", "Si", "Si", "Si", "Si", "Si", "Si", "Si", "C", "C", "C", "C", "C", "C", "C", "Si", "Si", "Si", "Si", "Si", "Si", "Si", "C", "C", "C", "C", "C", "C", "C", "Si", "Si", "Si", "Si", "Si", "Si", "Si", "C", "C", "C", "C", "C", "C", "C", "Si", "Si", "Si", "Si", "Si", "Si", "Si", "C", "C", "C", "C", "C", "C", "C", "Si", "Si", "Si", "Si", "Si", "Si", "Si", "C", "C", "C", "C", "C", "C", "C", "Si", "Si", "Si", "Si", "Si", "Si", "Si", "C", "C", "C", "C", "C", "C", "C", "Si", "Si", "Si", "Si", "Si", "Si", "Si", "Au", "Au", "Au", "Au", "In", "In", "In", "In", "In", "In", "Au", "Au", "Au", "In", "In", "In", "In", "In", "In", "Au", "Au", "Au"], "cartesian_positions_angstrom": [[-3.948, -1.373, -12.993], [-2.073, 3.132, -12.771], [-6.572, 1.997, -12.684], [-2.176, 0.772, -11.225], [-3.645, 5.624, -11.272], [-4.57, -0.72, -10.109], [-1.39, 4.503, -10.088], [-5.902, -3.561, -10.078], [-6.216, 1.794, -9.974], [-1.067, -0.853, -9.72], [-4.659, 4.09, -9.741], [-3.592, 1.968, -9.691], [-1.509, -0.872, -7.903], [-3.119, 1.784, -7.88], [-4.625, 4.424, -7.876], [-4.6, -0.897, -7.857], [-1.537, 4.435, -7.849], [-6.164, -3.55, -7.825], [-6.156, 1.774, -7.76], [-3.083, -0.005, -7.278], [-1.545, 2.669, -7.277], [-3.066, 5.318, -7.277], [-4.628, -2.657, -7.255], [-6.147, -0.013, -7.245], [-6.139, -5.308, -7.208], [-4.636, 2.662, -7.176], [-4.611, -2.666, -5.347], [-6.15, -0.007, -5.337], [-3.068, 0.004, -5.365], [-4.612, 2.669, -5.308], [-0.001, 0.003, -5.322], [-1.546, 2.662, -5.358], [-3.08, 5.337, -5.365], [-6.157, -3.547, -4.724], [-1.541, 4.439, -4.732], [-4.61, -0.889, -4.728], [-6.156, 1.77, -4.714], [-1.54, -0.885, -4.724], [-3.069, 1.775, -4.72], [-4.614, 4.45, -4.718], [-6.153, -3.553, -2.831], [-1.538, 4.441, -2.831], [-4.615, -0.888, -2.831], [-6.153, 1.776, -2.831], [-1.538, -0.888, -2.831], [-3.077, 1.776, -2.831], [-4.615, 4.441, -2.831], [-1.538, 0.888, -2.204], [-3.077, 3.553, -2.204], [-6.153, -1.776, -2.204], [-1.538, 6.217, -2.204], [-3.077, -1.776, -2.204], [-4.615, 0.888, -2.204], [-6.153, 3.553, -2.204], [-1.538, 0.888, -0.317], [-3.077, 3.553, -0.317], [-6.153, -1.776, -0.317], [-1.538, 6.217, -0.317], [-3.077, -1.776, -0.317], [-4.615, 0.888, -0.317], [-6.153, 3.553, -0.317], [-4.615, -2.664, 0.314], [-6.153, 0.0, 0.314], [-3.077, 0.0, 0.314], [-4.615, 2.664, 0.314], [0.0, 0.0, 0.314], [-1.538, 2.664, 0.314], [-3.077, 5.329, 0.314], [-4.615, -2.664, 2.206], [-6.153, 0.0, 2.206], [-3.077, 0.0, 2.206], [-4.615, 2.664, 2.206], [0.0, 0.0, 2.206], [-1.538, 2.664, 2.206], [-3.077, 5.329, 2.206], [-1.538, 0.888, 2.831], [-3.077, 3.553, 2.831], [-6.153, -1.776, 2.831], [-1.538, 6.217, 2.831], [-3.077, -1.776, 2.831], [-4.615, 0.888, 2.831], [-6.153, 3.553, 2.831], [-1.538, 0.885, 4.725], [-3.077, 3.55, 4.725], [-6.154, -1.779, 4.725], [-1.54, 6.215, 4.724], [-3.078, -1.779, 4.723], [-4.616, 0.886, 4.725], [-6.153, 3.552, 4.725], [-6.154, -3.555, 5.347], [-1.539, 4.438, 5.345], [-4.615, -0.891, 5.346], [-6.155, 1.775, 5.345], [-1.54, -0.893, 5.345], [-3.076, 1.773, 5.346], [-4.614, 4.439, 5.346], [-6.154, 1.773, 7.238], [-1.539, 4.436, 7.24], [-1.541, -0.897, 7.24], [-4.614, -0.894, 7.244], [-6.154, -3.557, 7.245], [-4.612, 4.438, 7.244], [-3.076, 1.771, 7.242], [-4.612, -2.672, 7.864], [-6.155, -0.004, 7.862], [-7.697, 2.655, 7.864], [-4.615, 2.66, 7.865], [-1.541, 2.663, 7.869], [-3.072, 5.323, 7.876], [-3.073, -0.006, 7.867], [-6.153, -0.005, 9.758], [-7.694, 2.651, 9.765], [-4.605, -2.674, 9.785], [-3.066, 5.324, 9.793], [-4.612, 2.659, 9.765], [-1.54, 2.667, 9.781], [-3.067, -0.004, 9.776], [-4.615, -0.888, 10.365], [-6.15, -3.56, 10.367], [-4.605, 4.427, 10.395], [-3.083, 1.774, 10.395], [-6.146, 1.768, 10.402], [-1.524, 4.443, 10.428], [-1.531, -0.894, 10.426], [-6.2, 1.875, 12.802], [-2.993, 1.765, 12.826], [-1.428, 4.499, 12.858], [-1.768, -1.024, 12.856], [-4.743, -0.568, 12.97], [-6.362, -3.92, 12.981], [-4.353, 4.208, 13.083], [-3.138, -1.591, 15.282], [-1.797, 2.706, 15.248], [-6.528, 2.072, 15.446], [-5.886, -0.745, 15.64], [-1.334, 0.177, 16.496], [-4.325, 3.72, 16.072], [-2.168, 5.421, 17.003], [-3.932, 1.026, 17.026], [-5.391, -3.267, 17.007], [-5.78, -0.758, 18.829], [-1.274, 0.19, 19.267], [-4.326, 3.758, 18.888], [-2.083, 5.542, 19.787], [-3.91, 0.996, 19.893], [-5.279, -3.32, 19.802]]}}], "notes_on_the_results": {"notes": ["the search could add or remove atoms at the chemical potentials given, as if from a reservoir, and the interface energy includes what that gained; had the two crystals been their only source, with pure elements left over, the same cells would give 2.41 J/m², or less if those elements reacted in turn"]}, "run_times": ["structure search with the learned potential PET-MAD, 2 runs (146 to 194 atoms): 560 to 1,113 s each on 16 vCPUs (AMD EPYC, Intel Xeon).", "r²SCAN relaxation in our DFT code, 2 runs (146 to 194 atoms): 111 to 157 s each on 16 vCPUs (AMD EPYC, Intel Xeon).", "r²SCAN single point in our DFT code (194 atoms): 1,242 s on 16 vCPUs (Intel Xeon).", "r²SCAN single point in our DFT code (146 atoms): 91 s on 16 vCPUs (AMD EPYC)."]}